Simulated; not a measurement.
{"formula": "AgZn2InTe4", "space_group": "I-42m", "property": "point defect", "of": {"defect": "In vacancy"}, "method": {"name": "r²SCAN+rVV10 supercell at one k-point, searched from several starting structures in PBEsol, corrected for its size, and set against HSE06's band edges", "program": "VASP 6.6.1, with our DFT code for the band edges and the permittivity, and pydefect 0.10.1 for the correction"}, "notes": ["Charges from +1 to −3 were calculated, in a supercell of 48 atoms whose images lie 11.7 Å apart. There, at one mean-value k-point, away from Γ, VASP relaxed 28 defect structures with PBEsol, and then, with r²SCAN+rVV10, the best at each charge that the defect held. A relaxation stops, often at its first step in the second functional, once it is predicted to gain under 4 meV more in the first or 8 meV in the second, and that gain is counted. One that runs out of steps may have up to 50 meV left. The size correction (after Kumagai and Oba) uses a static permittivity of 11.1 to 11.4 by axis.", "At a charge of −1 or above, the vacancy's holes can bond the anions around it in many ways. So further starting structures brought those anions together, or moved one towards the empty site. The most promising new structures, if any, were also relaxed in r²SCAN+rVV10, and count where it finds them clearly lower. A still lower one isn't ruled out.", "The remaining notes are on the crystal's structure and ground state.", "r²SCAN+rVV10 puts Cu's and Ag's filled d levels too high, so such a compound's gap is typically 0.6 to 1.1 eV too narrow, and can close.", "With spin–orbit coupling a gap in r²SCAN+rVV10 is usually too narrow, so it needn't be nearer the real one than the gap without."], "caution": "Some of these results are doubtful; see the notes after them.", "structure": {"cell": {"a": 6.259, "c": 12.526}, "sites": [["Ag", "2a", 0, 0, 0], ["Zn", "4d", 0, 0.5, 0.25], ["In", "2b", 0, 0, 0.5], ["Te", "8i", 0.2472, 0.2472, 0.1335]], "relaxed_in": "r²SCAN+rVV10", "starting_structure": "a calculated one from the Materials Project"}, "values": {"host_band_gap_eV": 1.53, "stable_charges": [1, 0, -1, -2, -3], "further_charges_may_be_stable": true, "transition_levels": [{"charges": "+1/0", "above_valence_band_eV": 0.01, "below_conduction_band_eV": 1.52}, {"charges": "0/-1", "above_valence_band_eV": null, "below_conduction_band_eV": null}, {"charges": "-1/-2", "above_valence_band_eV": null, "below_conduction_band_eV": null}, {"charges": "-2/-3", "above_valence_band_eV": 1.11, "below_conduction_band_eV": 0.42}], "formation_energy_with_fermi_level_at_valence_band_top_eV": {"+1": 1.85, "0": 1.86, "-1": null, "-2": 2.92, "-3": 4.03}, "formation_energy_with_fermi_level_in_mid_gap_eV": null, "growth_for_these_energies": {"favours_the_defect": "most", "chemical_potentials_from_elements_at_0_K_eV": {"In": -1.18}, "in_equilibrium_with": ["the phases into which the crystal would decompose, in its place", "elemental Te", "solid AgInTe₂ from the Materials Project", "solid Ag₂Te from the Materials Project"]}, "opposite_growth": {"chemical_potentials_from_elements_at_0_K_eV": {"In": -0.58}, "in_equilibrium_with": ["the phases into which the crystal would decompose, in its place", "elemental Ag", "solid ZnTe from the Materials Project", "solid AgInTe₂ from the Materials Project", "solid ZnIn₂Te₄ from the Materials Project"], "adds_to_formation_energy_eV": 0.6}, "unpaired_electrons": {"+1": 0, "0": 1, "-1": 2, "-2": 1, "-3": 0}}, "ground_state": {"method": "r²SCAN+rVV10", "program": "our DFT code", "energy_above_hull_meV_per_atom": 10, "magnetic_order": "none"}, "notes_on_the_results": {"notes": ["Aligned by the mean electrostatic potential, HSE06's valence-band top lies 0.26 eV below r²SCAN+rVV10's, and its conduction-band bottom 0.20 eV above r²SCAN+rVV10's, whose gap is 1.07 eV with the supercell's settings. These values leave out spin–orbit coupling, which narrows the ground state's gap by 0.24 eV. Unless it is said below, a deep level stays put while those edges move, so its depth changes by that edge's shift.", "At a charge of −3, its 4 nearest Te (at first 2.79 Å away) move about 0.3 Å inwards. At a charge of −2, with one unpaired electron and 50% of the atoms' spin on two Te, its 4 nearest Te (at first 2.79 Å away) move about 0.3 Å inwards. At a charge of −1, with two unpaired electrons and 61% of the atoms' spin on four Te, its 4 nearest Te (at first 2.79 Å away) move about 0.3 Å inwards. At a charge of 0, with one unpaired electron and 61% of the atoms' spin on two Te, its 4 nearest Te (at first 2.79 Å away) move by 0.3 to 0.6 Å inwards, and two Te have formed a bond of 2.91 Å. At a charge of +1, its 4 nearest Te (at first 2.79 Å away) move about 0.55 Å inwards, and 4 atoms have between them formed 2 Te–Te bonds of 2.91 Å.", "These energies put the crystal 10 meV per atom above its competing phases of other formulas, which is within the functional's error, so it is taken as level with them, which narrows the chemical potentials' range or fixes them.", "The following capture's numbers are only for information, and aren't settled, since the energy of one of its two charges isn't. At a charge of −2 the defect can capture a hole from the valence-band top, which frees 0.79 eV. The atoms then move, by 2.5 amu^½ Å in mass-weighted distance, and give 0.09 eV to phonons, so the emission peaks at 0.70 eV. Of that relaxation, 0.04 eV is the correction for the cell's size, mostly for the ions' polarisation beyond it. The motion and its forces are only those within the cell. They relax too little within the cell for the phonons' energy to be told from noise, but by a classical estimate the band is 0.16 eV wide at half its height at 300 K. As it came, that energy is 13 meV, for a Huang–Rhys factor of 7.4, which is only for information. The two states' parabolas cross 1.3 eV up, which is the classical barrier to capture without light. Any error in HSE06's gap passes into these energies.", "With the Fermi level at the conduction-band bottom, Zn on In's site and a distant vacancy of Zn together cost 1.3 eV less, so there this vacancy may turn into such a pair.", "These numbers aren't settled, and are only for information. With the Fermi level at the valence-band top, the formation energy came out at 2.13 eV at a charge of −1. Counted from the valence-band top, the runs put the level (0/−1) at 0.27 eV and the level (−1/−2) at 0.79 eV. In mid-gap the formation energy came out at 1.36 eV.", "With the Fermi level less than 0.19 eV below the conduction-band bottom its energy is below zero, so it would form until it had pushed the Fermi level back.", "The energy at a charge of −1 and the levels beside it aren't settled, since they turn on whether one of its orbitals shifts with a band edge from r²SCAN to HSE06. The size correction reaches 2.0 eV, so the energy at a charge of −3 is less sure. The level (+1/0) lies inside r²SCAN's own valence band, and would leave the gap if it moved with that edge to HSE06's. The level (+1/0) lies so near the valence-band top that the charge +1 may not be stable. Each charge's spin was chosen at a k-point that splits degenerate levels, and in PBEsol unless another came close there, so a higher one may be the true one."], "on_the_method": {"known_error": "This sort of defect wasn't checked systematically, but donors' levels deeper than 0.1 eV were 0.4 eV from measured ones on average, and anion vacancies' 0.6 eV; formation energies were 0.5 eV off for Schottky and Frenkel pairs, nearly all in halides, and a like calculation of neutral oxygen vacancies was 0.8 eV off."}}, "run_times": {"this_property": ["Our DFT code, r²SCAN single point, 2 runs (8 atoms): 7 s (36 k-points) and 28 s (147 k-points) on 4 vCPUs.", "Our DFT code, r²SCAN single point with band energies, 2 runs (8 atoms, 36 k-points): 11 s (bands at 10 k-points) and 14 s (bands at 39 k-points) on 4 vCPUs (Intel Xeon 6975P-C).", "Our DFT code, HSE06 single point with band energies (8 atoms, 75 k-points, bands at 3 k-points): 88 s on 16 vCPUs (AMD EPYC).", "Our DFT code, r²SCAN single point with band energies (8 atoms, 75 k-points, bands at 4 k-points): 11 s on 4 vCPUs (AMD EPYC).", "Our DFT code, r²SCAN DFPT Γ-point phonons, permittivity and Born charges with their ground state (8 atoms, 5×5×5 k-mesh, 7×7×7 k-mesh for the density and further k-points of its own for the field's response): 1.7 min on 16 vCPUs (AMD EPYC).", "pydefect, finite-size charge corrections, 35 runs: 1 to 3 s each on 4 vCPUs, summing to 81 s.", "Its runs, timed or not, include those on the perfect crystal, and any on an element, but not those behind its hull of competing phases."]}}